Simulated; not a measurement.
{"film": "WSi2", "face": "tetragonal WSi₂(112)", "precursor": "WOCl4", "co_reactants": ["Si3H8"], "about": "A calculated cycle of thermal atomic layer deposition (ALD), in growth on one face of the film itself, so it says nothing of nucleation on another material. Its values are calculated, and use a measurement only where they say so. The precursor and the process may never have been tried, and volatility wasn't calculated. * marks an adsorbed species, (g) a gas and (s) a solid. Formulas show which atoms are joined, and no multiple bonds.", "caveat": "In rev-vdW-DF2's tests of this slab with Cl, CO and an adatom, a finer k-mesh than the energies' moved an energy of adsorption by up to 0.005 eV (0.3%), a wider cell (where the site was the same) by 0.04 eV (2.4%), and more held layers by 0.09 eV (5.5%), where the percentages are of those energies' mean size. Its outer atoms shift off their symmetric places, in patterns that lie within 0.02 eV a cell of one another. The film is taken to be this form of the crystal, though it may grow in another, or be amorphous.", "series": ["Thermal ALD on tetragonal WSi₂(112) with Si3H8, in which the metal's precursor changes", "Thermal ALD on tetragonal WSi₂(112) from WOCl4, in which the co-reactant changes", "Thermal ALD from WOCl4 and Si3H8, in which the film or its face changes"], "conditions": "WOCl4 at 10 Pa for 2 s, then Si3H8 at 100 Pa for 10 s, each followed by 5 s in vacuum.", "method": {"slab": "The slab was cut from the crystal at rev-vdW-DF2's lattice (a = 3.226, c = 7.858 Å), and is 8.4 Å thick, with its lowest 57% of atoms held and Si outermost. In rev-vdW-DF2 it had the lowest surface energy of 19 endings of 9 low-index faces that aren't polar, each in its smallest cell, at chemical potentials midway between those of the film's equilibria with its two neighbouring solids.", "dft": "Plane-wave PAW DFT in our DFT code. Each adsorbed fragment and each step was calculated alone on a slab about 11 to 14 Å wide. Learned potentials proposed poses and paths, and rev-vdW-DF2 gave the structures and the adsorbates' harmonic vibrations. r²SCAN+rVV10, optB88-vdW and RPBE are single points on those. optB88-vdW is close kin to rev-vdW-DF2, so their agreement shows little. RPBE has no dispersion, and can leave a molecule unbound on those structures, which acts as a false barrier to its landing, so its kinetics means little for bulky precursors.", "network": "The steps were listed by rule: the loss of each ligand, the scissions of small fragments, chosen transfers of H and of ligands, and the ways to volatile products. A step outside that list may be faster. A metal complex or silane that any of our cycles doses is taken only in the pose in which it lands, even where a step makes it on the face. Some have a form that is lower by 0.2 to about 2 eV, so such a step can be far too slow.", "rates": "Harmonic transition-state theory, on the adsorbates' own modes less a saddle's lowest, with those under 50 cm⁻¹ raised to that, and ideal gases with their full entropy. There's no tunnelling, and equivalent paths count once. Diffusion and a molecule's landing in its adsorbed state are assumed to have no barrier. An atom joins or leaves a solid, with no barrier, as a bare adatom. On a flat face a lone one usually lies well above the solid, so the last ligand may leave more easily at a real step or island. A metal atom can also do so with one of the face's O, as at a kink, and in a further run with one halogen. Either can give etching, which may or may not be real. Where DFT's layers of a compound film's own elements, or of Al or Zn, gather into islands, atoms also pass straight between those and the solids, which can speed etching as well as growth, though a step's values are a lone adatom's. Other atoms first have to leave theirs.", "simulation": "Our own mean-field rate equations, with 15 sites a nm² and nothing fitted to measurements, ran from the clean face for up to 100 cycles. Residues can go on building up for thousands, so even a growth that isn't marked as still changing may later fall, or stop. By-products never return, one with a metal, Si or B but no C or H leaves no faster than its vapour pressure in that functional allows (where it isn't also a reactant, and the calculated solids and 100 Pa of O2 can make it up; RPBE's is often many powers of ten above the others', and can give false etching), and the face keeps its structure. In a cycle, residues stay on top and block the face, and a solid that their chemical potentials favour is only noted. The precursor was also run by itself, on the steps that all its cycles on this face share, and once more with its metal's carbides, nitrides, oxides and phosphides free to grow and one atomic layer of the film within reach. Any carbon of its own can also become graphite, with no barrier, in a third such run, and in no other. In those three its own O, and its N except on a nitride, are crowded as its other fragments are. No other solid has a surface of its own, so the model can miss the growth of an oxide that ends a real window. The cycles ended sooner only where they repeated exactly, or were very slow to integrate. Any others are marked as still changing if their deposit varied by over 5% plus 0.005 atoms a nm² in the last 30, unless they swing. A swing's mean can depend on the time steps. The metal and each calculated compound of the film's two elements can grow, with no barrier to nucleation or to mixing, though a bare metal atom reaches a compound only through its pure solid, and one atomic layer of the earlier film can react in each cycle, or in the whole of a reactant's run by itself. Many windows rest on that depth. Si or B that nothing takes up stays adsorbed, so its dose limits itself by assumption. Bare foreign adatoms that are under 1e-20 a site name no solid, unless the face also holds islands of them, or bare carbon chains.", "crowding": "A fragment's binding weakens as in DFT's layers of it, or of one with the same two or more atoms other than H, and steeply beyond the densest, which a small cell can make too sharp for a large ligand. Any other, and NH3, is raised by the layer's spreading pressure times its van der Waals footprint, and if it's volatile by at most its binding. Any attraction in DFT's layers is left out, unless single atoms gather into islands. A gas with a calculated vapour pressure counts as volatile above 1e-4 Pa, a sharp switch that can itself start or stop the growth. Only this cycle's own layers lend their curves, so another cycle on this face may crowd the same fragment differently. A molecule that may lie on top of the layer takes almost no room, so one that evaporates slowly can pile up past a layer. A metal complex's saddle is raised as its reactants are, and any other by the mean of its two sides. There are no hydrogen bonds between unlike species, so NH3 and H2O are hindered too much. In 5678 of our rev-vdW-DF2 calculations of a fragment or a saddle in a layer of another, made after this rule was chosen, the mean rise was 0.52 eV, and 0.80 eV by this rule, whose mean error was 0.50 eV (77% of the rises' mean size). 40% of those layers were of O, CO, Cl or F, and 75% on pure metals. A full layer can jam, since a step's products need their whole size in it, which can give a false lack of growth. Growth can be very sensitive to those sizes: making one residue 7% smaller cut one cycle's a hundredfold, and giving fragments that differ only in H their own sizes, in place of one, moved some onsets by over 200 K, in several functionals alike. The model also assumes that H crowds only H, that bare metal atoms crowd only each other, that a co-reactant's own O, N, halogen, Si, B, Al or Zn species crowd only each other (but for O beside a halide or oxide precursor), and that all the rest crowd each other. In DFT's layers those groups do crowd each other. The assumption stands in for a real layer's defects and for reactions on top of it, so the groups' amounts can add up to more than a real face holds. One further run has a single group."}, "checks_against_measurements": ["This model missed our pass mark against published processes (70% of each outcome right, and temperatures within 50 K, better than guessing their median and 75% in order). So did an earlier version, whose cases guided its changes. It ran at its own doses, on flat faces, and is fitted to no case, but wasn't built blind to any. Growth counted, self-limited or not, at any temperature that the paper tried, unless one foreign solid stayed favoured. The figures are rev-vdW-DF2's. Its new cases are too few for a pass. Of 6 processes that grew the metal, it grew it in 3, but all of those are just old cases with one more dose. In 6 that grew an oxide or a nitride, it grew no metal, but nothing else either. For 7 precursors, its temperatures of decomposition were a mean 219 K from the published ones (42% of the absolute temperature; +162 K with its sign), or 120 K (23%; +40 K) if their carbon can become graphite, against 85 K for guessing their median. Many of the published ones are only upper bounds, and one is disputed. On the old cases, which are no test of the changes, it grew the metal in 19 of the 24 that did (RPBE in 4, and rev-vdW-DF2 in 2 if every adsorbate crowds every other), and wrongly in 3 of the 11 that didn't. It was off by 78 K (16%; +58 K) in 18 lowest reported temperatures of growth, against 47 K for guessing, and by 267 K (50%; +255 K) in 8 of decomposition, or 126 K (24%; +37 K) with graphite, against 86 K. Temperatures outside 50 to 650 °C count as those ends, and without graphite 9 of the 15 precursors didn't decompose below 650 °C. Most of the processes that grew the metal burn the ligands of Ru, Rh or Ir, and none confirms the model's growth from a chloride, or of a silicide or an aluminide.", "Against the tabulated enthalpies of 26 whole reactions of 12 precursors (halides, carbonyls and RuO₄), for each molecule of precursor, the mean absolute error was 1.57 eV (47% of the mean size) in rev-vdW-DF2, 1.59 (47%) in r²SCAN+rVV10, 1.94 (57%) in optB88-vdW and 1.76 (52%) in RPBE. Every one was too far uphill in every method, so the methods' spread doesn't show this error. VASP repeated three of them in all but RPBE, and was a further 0.05 to 0.36 eV uphill (2% to 13% of the error). In rev-vdW-DF2, 93 differences between them of over 0.3 eV (5.1 on average) were 15% off, and 95% had the right sign. So rev-vdW-DF2 missed our pass mark (0.5 eV and 15%). For 3 that burn two precursors' ligands, the mean absolute error was 5.53 eV (8.9% of the mean size) in rev-vdW-DF2, 4.46 (7.1%) in r²SCAN+rVV10, 5.67 (9.1%) in optB88-vdW and 4.88 (7.8%) in RPBE. So rev-vdW-DF2 missed our pass mark (the same).", "Against 15 barriers of small molecules on Ru, Rh, Ir and NiAl, derived from measurements (three are those of functionals that match molecular beams, one of them RPBE), the mean absolute error was 0.41 eV (46% of the mean size) in rev-vdW-DF2, 0.50 (55%) in r²SCAN+rVV10, 0.35 (39%) in optB88-vdW and 0.16 (18%) in RPBE. On average rev-vdW-DF2 put the 7 from the gas 0.56 eV (77%) too low, the 5 splittings on the surface 0.29 eV (31%) too low and the 3 recombinations 0.28 eV (22%) too high. In rev-vdW-DF2, 29 differences between them of over 0.2 eV (0.87 on average) were 58% off, and 86% had the right sign. So rev-vdW-DF2 missed our pass mark (0.2 eV and 25%, with differences under 50% off and 85% right in sign). RPBE met it. Trends between faces are barely tested. No measured case had a halogen, a precursor or a large ligand, or was on Mo or a silicide.", "Against 9 binding energies of H, O and small molecules on Ru, Rh and Ir, derived from measurements, the mean absolute error was 0.33 eV (29% of the mean size) in rev-vdW-DF2, 0.49 (43%) in r²SCAN+rVV10, 0.33 (29%) in optB88-vdW and 0.29 (25%) in RPBE. In rev-vdW-DF2, all of them were too strong. RPBE's error is mostly that of NH₃ and two alkanes, which it binds too weakly or not at all. In rev-vdW-DF2, 7 differences between them of over 0.2 eV (0.61 on average) were 25% off, and 100% had the right sign. So rev-vdW-DF2 missed our pass mark (0.2 eV and 25%, with differences under 50% off and 85% right in sign). Trends between faces are barely tested. No measured case had a halogen, a precursor or a large ligand, or was on Mo or a compound."], "this_network": {"fragments": 50, "steps": {"with a saddle": 67, "with no saddle on their lowest proposed path": 5, "with an estimated top": 3, "dropped, since a fragment of theirs falls apart by itself": 2}, "layers": 9}, "how_steps_are_given": "Each functional's list is the reaction energy and the barrier (electronic, in eV), and log10 of the rate constant per second at 200, 300 and 400 °C. All are for the bare face, and count from reactants that lie apart, so crowding changes them. A rate is the constant times each reactant's coverage, and a landing's is for one site at its dose's pressure. The bonds and the prefactor are rev-vdW-DF2's, and the prefactor goes with the electronic barrier at 300 °C. The lists of fastest steps rank only scissions, chosen transfers and desorption, and not additions or most other reverse steps, which may be faster.", "cycle": {"simulation": "rev-vdW-DF2's at 575 °C", "outcome": "self-limited growth, with solid SiO2 favoured", "its mean cycle's balance for each W atom, to two figures, without traces but with side reactions, which an endless supply of gas can make huge": "1.8 WOCl4(g) + 1.8 Si3H8(g) → WSi2(s) + 0.84 WOCl3(g) + 2.4 SiCl2(g) + SiO(g) + 7.2 H2(g)", "route": "One closed route along that cycle's net flows, for one unit of WSi2. Others run beside it, so its net reaction needn't be the balance.", "net": {"reaction": "WOCl4(g) + 5/3 Si3H8(g) → WSi2(s) + 2 SiCl2(g) + SiO(g) + 20/3 H2(g)", "electronic energy, and free energy at 200, 300 and 400 °C with each gas at 1 bar, in eV": {"rev-vdW-DF2": [0.62, -3.61, -4.4, -5.2], "r²SCAN+rVV10": [1.47, -2.76, -3.55, -4.35], "optB88-vdW": [1.18, -3.05, -3.84, -4.64], "RPBE": [1.15, -3.08, -3.87, -4.67]}, "agreement": "The functionals agree on the sign at 300 °C, where they differ by up to 0.85 eV, or 22% of its mean size.", "by_other_methods": {"about": "Enthalpy at 298 K, partly from measurement. The gases and the solid's free atoms are in each method, in Gaussians, with rev-vdW-DF2's vibrations. The atoms condense by their elements' measured enthalpies of sublimation (CRC Handbook, 2000), and a compound forms from its elements in rev-vdW-DF2. It has no spin–orbit coupling, whose lowering of a heavy atom would put deposition further downhill. No rate or simulation uses it. Against the tabulated enthalpies of 12 reductions of gaseous halides and oxides by H₂, the mean absolute error was 0.46 eV (20% of the mean size) in ωB97M-V, 0.55 (23%) in ωB97M(2) and 0.35 (15%) in CCSD(T). So ωB97M-V missed our pass mark (0.5 eV and 15%). On the 26 reactions by which the slabs' methods were checked, the mean absolute error was 0.72 eV (21% of the mean size) in ωB97M-V, 0.85 (25%) in ωB97M(2) and 0.32 (9.4%) in CCSD(T). On the 3 that burn ligands, the mean absolute error was 1.68 eV (2.7% of the mean size) in ωB97M-V, 1.68 (2.7%) in ωB97M(2) and 0.32 (2.1%) in CCSD(T) (on the 1 that gave a value). No scored case had Rh or Ir.", "enthalpy_at_25_°C_eV": {"CCSD(T)": -0.17, "ωB97M-V": -0.7, "ωB97M(2)": 0.25}}}, "doses": [{"dose": "WOCl4", "sum": "WOCl4(g) + 4 Si* → WSi2(s) + 2 SiCl2(g) + O*", "steps": [{"step": "WOCl4(g) → WOCl4*", "rev-vdW-DF2": [-2.32, 0.0, 3.6, 3.6, 3.6], "r²SCAN+rVV10": [-2.55, 0.0, 3.6, 3.6, 3.6], "optB88-vdW": [-2.41, 0.0, 3.6, 3.6, 3.6], "RPBE": [-0.83, 0.0, 3.6, 3.6, 3.6]}, {"step": "WOCl4* → WOCl3* + Cl*", "rev-vdW-DF2": [-1.2, 0.36, 8.6, 9.3, 9.8], "r²SCAN+rVV10": [-1.39, 9.7, 10.2, 10.5], "optB88-vdW": [-1.09, 0.34, 8.8, 9.4, 9.9], "RPBE": [0.36, 8.7, 9.3, 9.8], "bonds_at_the_saddle": "W–Cl 3.79 Å", "log10_prefactor": 12.5}, {"step": "WOCl3* → WOCl2* + Cl*", "rev-vdW-DF2": [-0.8, 0.05, 12.4, 12.5, 12.5], "r²SCAN+rVV10": [-1.02, 0.0, 13.0, 13.1, 13.1], "optB88-vdW": [-0.74, 0.1, 11.9, 12.0, 12.2], "RPBE": [-1.02, 0.05, 12.4, 12.5, 12.6], "bonds_at_the_saddle": "W–Cl 2.89 Å", "log10_prefactor": 13.0}, {"step": "WOCl2* → WOCl* + Cl*", "rev-vdW-DF2": [-1.01, 0.1, 11.6, 11.8, 12.0], "r²SCAN+rVV10": [-1.03, 0.1, 11.6, 11.8, 12.0], "optB88-vdW": [-1.03, 0.07, 12.0, 12.1, 12.2], "RPBE": [-1.34, 0.02, 12.5, 12.6, 12.6], "bonds_at_the_saddle": "W–Cl 3.07 Å", "log10_prefactor": 12.7}, {"step": "WOCl* → WO* + Cl*", "rev-vdW-DF2": [0.09, 0.54, 6.5, 7.5, 8.2], "r²SCAN+rVV10": [0.19, 0.59, 6.0, 7.1, 7.9], "optB88-vdW": [0.1, 0.56, 6.4, 7.4, 8.1], "RPBE": [-0.16, 0.54, 6.6, 7.6, 8.3], "bonds_at_the_saddle": "W–Cl 3.04 Å", "log10_prefactor": 12.3}, {"step": "WO* → W(s) + O*, as at a kink, with no saddle by assumption", "reaction_energy_eV": {"rev-vdW-DF2": -0.54, "r²SCAN+rVV10": -0.7, "optB88-vdW": -0.56, "RPBE": -0.1}}, {"step": "Cl* + Si* → SiCl*", "times": "2", "rev-vdW-DF2": [0.58, 0.9, 2.6, 4.3, 5.5], "r²SCAN+rVV10": [0.56, 0.95, 2.1, 3.9, 5.1], "optB88-vdW": [0.51, 0.86, 3.1, 4.7, 5.8], "RPBE": [0.59, 0.98, 1.8, 3.6, 4.9], "bonds_at_the_saddle": "Si–Cl 2.27 Å", "log10_prefactor": 12.2}, {"step": "SiCl* + Cl* → SiCl2*", "times": "2", "rev-vdW-DF2": [0.55, 6.5, 7.6, 8.3], "r²SCAN+rVV10": [0.29, 0.65, 5.5, 6.7, 7.5], "optB88-vdW": [0.25, 0.57, 6.3, 7.4, 8.1], "RPBE": [0.37, 0.7, 5.0, 6.3, 7.2], "bonds_at_the_saddle": "Cl–Si 2.30 Å", "log10_prefactor": 12.4}, {"step": "SiCl2* → SiCl2(g)", "times": "2", "rev-vdW-DF2": [2.21, 2.21, -5.4, -1.5, 1.2], "r²SCAN+rVV10": [2.61, 2.61, -9.7, -5.1, -1.8], "optB88-vdW": [2.17, 2.17, -5.0, -1.2, 1.4], "RPBE": [1.48, 1.48, 2.4, 4.9, 6.7], "log10_prefactor": 17.9}, {"step": "1/2 W(s) + Si* → 1/2 WSi2(s)", "times": "2", "reaction_energy_eV": {"rev-vdW-DF2": -0.52, "r²SCAN+rVV10": -0.62, "optB88-vdW": -0.48, "RPBE": -0.51}}]}, {"dose": "Si3H8", "sum": "5/3 Si3H8(g) + O* → SiO(g) + 20/3 H2(g) + 4 Si*", "steps": [{"step": "Si3H8(g) → Si3H8*", "times": "5/3", "rev-vdW-DF2": [-0.54, 0.0, 4.9, 4.9, 4.8], "r²SCAN+rVV10": [-0.52, 0.0, 4.9, 4.9, 4.8], "optB88-vdW": [-0.64, 0.0, 4.9, 4.9, 4.8], "RPBE": [0.28, 0.28, -2.0, -1.3, -0.7]}, {"step": "Si3H8* → SiH3SiHSiH3* + H*", "times": "5/3", "rev-vdW-DF2": [-1.32, 0.31, 9.5, 9.9, 10.3], "r²SCAN+rVV10": [-1.5, 0.32, 9.4, 9.9, 10.2], "optB88-vdW": [-1.3, 0.39, 8.6, 9.2, 9.6], "RPBE": [-1.31, 0.42, 8.3, 8.9, 9.4], "bonds_at_the_saddle": "Si–H 1.63 Å", "log10_prefactor": 12.7}, {"step": "SiH3SiHSiH3* → SiH3SiH* + SiH3*", "times": "5/3", "note": "Its lowest proposed path had no saddle. Any further barrier is the height of a pose on that path over the lowest one.", "rev-vdW-DF2": [-0.53, 8.1, 8.8, 9.2], "r²SCAN+rVV10": [-0.66, 0.4, 7.9, 8.6, 9.1], "optB88-vdW": [-0.45, 0.53, 6.5, 7.4, 8.1], "RPBE": [-0.46, 0.58, 6.0, 7.0, 7.8], "log10_prefactor": 12.1}, {"step": "SiH3SiH* → SiH3* + SiH*", "times": "5/3", "rev-vdW-DF2": [-0.3, 0.63, 6.2, 7.4, 8.1], "r²SCAN+rVV10": [-0.36, 0.73, 5.1, 6.4, 7.3], "optB88-vdW": [-0.3, 0.69, 5.6, 6.8, 7.7], "RPBE": [-0.33, 0.64, 6.1, 7.2, 8.0], "bonds_at_the_saddle": "Si–Si 2.60 Å", "log10_prefactor": 12.9}, {"step": "SiH3* → SiH2* + H*", "times": "10/3", "note": "Its lowest proposed path had no saddle. Any further barrier is the height of a pose on that path over the lowest one.", "rev-vdW-DF2": [-0.42, 9.0, 9.4, 9.7], "r²SCAN+rVV10": [-0.56, 0.19, 9.8, 10.0, 10.2], "optB88-vdW": [-0.34, 7.6, 8.3, 8.7], "RPBE": [0.48, 6.6, 7.5, 8.0], "log10_prefactor": 11.7}, {"step": "SiH2* → SiH* + H*", "times": "10/3", "rev-vdW-DF2": [-0.21, 0.56, 7.1, 8.1, 8.8], "r²SCAN+rVV10": [-0.27, 0.63, 6.3, 7.4, 8.2], "optB88-vdW": [-0.2, 0.6, 6.6, 7.7, 8.4], "RPBE": [-0.22, 0.63, 6.4, 7.5, 8.2], "bonds_at_the_saddle": "Si–H 2.01 Å", "log10_prefactor": 13.0}, {"step": "SiH* → Si* + H*", "times": "5", "rev-vdW-DF2": [-0.42, 0.31, 10.1, 10.7, 11.0], "r²SCAN+rVV10": [0.47, 8.4, 9.3, 9.8], "optB88-vdW": [-0.35, 0.35, 9.7, 10.3, 10.7], "RPBE": [-0.48, 0.28, 10.4, 10.9, 11.2], "bonds_at_the_saddle": "Si–H 2.09 Å", "log10_prefactor": 13.4}, {"step": "Si* + O* → SiO*", "rev-vdW-DF2": [-0.03, 0.36, 9.0, 9.6, 10.1], "r²SCAN+rVV10": [0.07, 0.41, 8.4, 9.2, 9.7], "optB88-vdW": [-0.04, 8.8, 9.5, 10.0], "RPBE": [-0.12, 0.35, 9.1, 9.7, 10.2], "bonds_at_the_saddle": "O–Si 2.49 Å", "log10_prefactor": 12.8}, {"step": "SiO* → SiO(g)", "rev-vdW-DF2": [2.45, 2.45, -9.0, -4.6, -1.5], "r²SCAN+rVV10": [2.81, 2.81, -12.9, -7.8, -4.3], "optB88-vdW": [2.32, 2.32, -7.6, -3.5, -0.6], "RPBE": [1.97, 1.97, -3.9, -0.4, 2.0], "log10_prefactor": 16.9}, {"step": "2 H* → H2*", "times": "20/3", "rev-vdW-DF2": [1.08, 1.73, -4.5, -1.4, 0.8], "r²SCAN+rVV10": [1.31, 1.92, -6.5, -3.0, -0.6], "optB88-vdW": [1.08, 1.8, -5.2, -2.0, 0.3], "RPBE": [1.06, 1.8, -5.1, -1.9, 0.3], "bonds_at_the_saddle": "H–H 0.95 Å", "log10_prefactor": 13.8}, {"step": "H2* → H2(g)", "times": "20/3", "rev-vdW-DF2": [0.06, 0.06, 11.3, 11.2, 11.2], "r²SCAN+rVV10": [0.06, 0.06, 11.4, 11.3, 11.2], "optB88-vdW": [0.08, 0.08, 11.1, 11.1, 11.1], "RPBE": [-0.02, 0.0, 12.2, 12.0, 11.8], "log10_prefactor": 11.8}]}]}, "competing_reactions": {"fastest_steps_of_each_reactant_and_ligand": {"WOCl4*": [{"step": "WOCl4* → WOCl3* + Cl*", "values": "as above"}, {"step": "WOCl4* + Si* → WOCl3* + SiCl*", "rev-vdW-DF2": [-0.62, 0.46, 7.1, 8.0, 8.6], "r²SCAN+rVV10": [-0.84, 0.48, 7.0, 7.9, 8.5], "optB88-vdW": [-0.58, 0.56, 6.1, 7.1, 7.9], "RPBE": [-0.45, 0.6, 5.7, 6.8, 7.6], "bonds_at_the_saddle": "W–Cl 2.50 Å, Cl–Si 2.37 Å", "log10_prefactor": 12.1}, {"step": "WOCl4* → WCl2* + 2 Cl* + O*", "note": "No minimum was found for WCl4*, whose pieces stand for it.", "rev-vdW-DF2": [-2.58, 1.7, 3.6, 5.0], "r²SCAN+rVV10": [-3.05, 0.97, 2.5, 4.3, 5.6], "optB88-vdW": [-2.43, 1.13, 0.8, 2.9, 4.3], "RPBE": [-2.8, 1.24, -0.3, 1.9, 3.6], "bonds_at_the_saddle": "W–O 2.21 Å", "log10_prefactor": 12.8}, {"step": "WOCl4* → WOCl4(g)", "rev-vdW-DF2": [2.32, 2.32, -6.5, -2.4, 0.5], "r²SCAN+rVV10": [2.55, 2.55, -9.0, -4.4, -1.3], "optB88-vdW": [2.41, 2.41, -7.5, -3.2, -0.2], "RPBE": [0.83, 0.83, 9.4, 10.8, 11.7], "log10_prefactor": 18.0}], "Si3H8*": [{"step": "Si3H8* → Si3H8(g)", "rev-vdW-DF2": [0.54, 0.54, 11.2, 12.0, 12.6], "r²SCAN+rVV10": [0.52, 0.52, 11.4, 12.2, 12.7], "optB88-vdW": [0.64, 0.64, 10.2, 11.2, 11.8], "RPBE": [-0.28, 0.0, 13.0, 13.1, 13.1], "log10_prefactor": 16.8}, {"step": "Si3H8* → SiH3SiHSiH3* + H*", "values": "as above"}, {"step": "Si3H8* → SiH3SiH2SiH2* + H*", "rev-vdW-DF2": [-1.26, 9.6, 9.9, 10.2], "r²SCAN+rVV10": [-1.45, 0.27, 9.5, 9.8, 10.1], "optB88-vdW": [-1.23, 0.35, 8.6, 9.1, 9.5], "RPBE": [-1.23, 0.42, 7.9, 8.5, 8.9], "bonds_at_the_saddle": "Si–H 1.63 Å", "log10_prefactor": 12.2}]}, "the_precursor_alone": {"about": "One dose and purge of the precursor on the clean face at 400 °C, in rev-vdW-DF2's simulation.", "gases_given_off_less_taken_up_per_nm2": {"WOCl4(g)": -18, "WOCl3(g)": 13, "SiCl2(g)": 6.7, "SiCl4(g)": 3.3, "WCl4(g)": 0.6, "WO2Cl2(g)": 0.48}, "left_on_each_nm2": {"O*": 4.2, "Cl*": 3.6}, "doubt": "For its gases to leave at 400 °C, the model's crowding has to weaken their binding: WCl4's by at least 2.9 eV. On a real face they may stay, or react in another way.", "one_of_its_routes": "WOCl4(g) → WOCl3(g) + Cl*", "steps": [{"step": "WOCl4(g) → WOCl4*", "values": "as above"}, {"step": "WOCl4* → WOCl3* + Cl*", "values": "as above"}, {"step": "WOCl3* → WOCl3(g)", "rev-vdW-DF2": [3.08, 3.08, -12.4, -6.8, -3.0], "r²SCAN+rVV10": [3.3, 3.3, -14.7, -8.8, -4.6], "optB88-vdW": [3.04, 3.04, -11.9, -6.5, -2.7], "RPBE": [1.39, 1.39, 5.7, 8.1, 9.7], "log10_prefactor": 20.3}]}, "by_thermodynamics": {"about": "Each reactant's most favourable overall reaction by itself or with the film, whatever its rate, among the calculated solids and this network's gases, by rev-vdW-DF2's free energy at 300 °C.", "WOCl4": {"reaction": "3/4 WSi2(s) + WOCl4(g) → 1/2 SiO2(s) + 7/4 W(s) + SiCl4(g)", "electronic energy, and free energy at 200, 300 and 400 °C with each gas at 1 bar, in eV": {"rev-vdW-DF2": [-2.84, -2.66, -2.63, -2.59], "r²SCAN+rVV10": [-3.29, -3.11, -3.08, -3.04], "optB88-vdW": [-3.0, -2.83, -2.79, -2.76], "RPBE": [-2.39, -2.21, -2.18, -2.15]}, "agreement": "The functionals agree on the sign at 300 °C, where they differ by up to 0.90 eV, or 34% of its mean size."}, "Si3H8": {"reaction": "Si3H8(g) → 3 Si(s) + 4 H2(g)", "electronic energy, and free energy at 200, 300 and 400 °C with each gas at 1 bar, in eV": {"rev-vdW-DF2": [-0.87, -2.29, -2.55, -2.82], "r²SCAN+rVV10": [-0.72, -2.15, -2.41, -2.68], "optB88-vdW": [-0.78, -2.2, -2.47, -2.74], "RPBE": [-0.21, -1.63, -1.89, -2.16]}, "agreement": "The functionals agree on the sign at 300 °C, where they differ by up to 0.66 eV, or 28% of its mean size."}}, "decomposition_in_the_gas": {"method": "Single points in Gaussian bases in our DFT code, on PBE0-D3(BJ) structures, for the single steps that a search with the learned potential OrbMol-v2 found likeliest. Saddles have transition-state theory's rates, and bonds that break without one a ceiling, from rejoining at every collision. The rates are for 10 Pa of the vapour in 100 Pa of N2, and are forward ones alone, so less is lost where the products rejoin. Surfaces, chains and routes of several steps aren't counted, and can be far faster. Against 5 measured rates of silanes' and aluminium alkyls' eliminations at high pressure, the rates were off by a mean factor of 18.1 in ωB97M-V, 19.8 in PBE0-D3(BJ) and 86.0 in r²SCAN-D4. As free-energy barriers, in ωB97M-V, 8 differences between them of over 0.2 eV (0.68 on average) were 29% off, and 100% had the right sign. So ωB97M-V missed our pass mark (tenfold, with differences under 50% off and 85% right in sign). No transition metal's rate was checked, nor the slowing at low pressure. These rates aren't in the simulation.", "WOCl4": {"fastest_at_400_°C": "WOCl4 → WOCl3 + Cl", "log10 of a ceiling on the calculated channels' forward rate per second at 200, 300 and 400 °C": {"ωB97M-V": [-11.9, -7.3, -4.2], "PBE0-D3(BJ)": [-13.7, -8.6, -5.3], "r²SCAN-D4": [-15.8, -10.2, -6.5], "ωB97M(2)": [-13.5, -8.5, -5.1], "CCSD(T)": [-12.6, -7.8, -4.6]}}, "Si3H8": {"fastest_at_400_°C": "Si3H8 → SiH3SiH + SiH4", "log10 of a ceiling on the calculated channels' forward rate per second at 200, 300 and 400 °C": {"ωB97M-V": [-6.4, -2.3, 0.6], "PBE0-D3(BJ)": [-8.8, -4.2, -1.2], "r²SCAN-D4": [-8.9, -4.2, -1.1], "ωB97M(2)": [-6.9, -2.7, 0.2], "CCSD(T)": [-7.0, -2.7, 0.2]}}}}, "simulated_growth": {"about": "Simulated every 25 °C. Growth is the metal's atoms a nm² in the last cycle, and counts from 0.15. It's unlimited, as in chemical vapour deposition, if it's over 30 or if a dose of the precursor by itself still deposits over a quarter as much after 200 to 1,900 s of it, on the shared steps, which lack any traps or routes that this cycle's add. That deposit may then still be changing, by tenfold or more. What one reactant deposits otherwise is named at about that share, and etching is a net loss of the metal. Such rates assume an endless supply of gas. Self-limited growth needn't be saturated, since the cycle may clear the residues that stop a reactant by itself. A window is where growth is self-limited, the metal's share of the deposit is within 9 at.% of the film's, the precursor doesn't go on depositing with its residues, and no foreign solid is named. One is named only if it's favoured at the end of every dose (in unlimited growth, of the precursor's), among the elements and the incomplete set of compounds, nearly all binary, that were calculated. The face also has to hold over one atom a nm² of each of its foreign elements, even if only in whole ligands, so a solid may be favoured within a window too. Of several, the one that gains most for each of its atoms is named, though another may be more stable. Where the cycles swing, and no solid passes that test in all of them, one that passes it in over half of them is named. All four functionals put every checked deposition from a halide, a carbonyl or RuO4 too far uphill, by about half of its enthalpy's mean size, so a lack of growth, or etching, may be false even where they agree.", "doubt": "SiO or WOCl3 leaves as fast as its vapour pressure in the model allows at 550 to 625 °C in rev-vdW-DF2; 150 and 550 to 650 °C in optB88-vdW. That rate is an upper bound, and the pressure can be several powers of ten off, so any etching, onset or end of growth there is unsure. Near or below the simulated amounts of O* and Si*, DFT's layers rebuild the face or react, so their saturation is unsure, and a real face may go on reacting.", "rev-vdW-DF2": {"outcomes": {"50 to 550 °C": "no growth of WSi2, with solid SiO2 favoured", "575 °C": "self-limited growth, with solid SiO2 favoured", "600 to 650 °C": "etching; a dose converts or removes nearly all of the main solid within reach, so the amounts may depend on that assumed depth"}, "°C": [100, 150, 200, 250, 300, 350, 400], "W in a cycle": [0, 0.047, 0.013, 0, 0, 0, 0], "Si in a cycle": [0, -0.081, 0, 0, 0, 0, 0], "W from the precursor alone": [0.0052, 0, 0, 0, "etches all within reach", "etches all within reach", "etches all within reach"], "still_changing_in_the_last_cycle": "225 °C", "where_the_film_loses_almost_only_Si,_which_can't_last": "125 °C", "earlier_cycles_that_did_grow_where_the_last_doesn't,_if_ten_or_more": {"175 °C": 22, "225 °C": 22, "250 °C": 10}, "where_the_layer_swings_from_cycle_to_cycle_so_that_the_last_ones'_mean_is_given": "550 to 575 °C", "at_400_°C_where_the_cycles_give_no_growth": {"left_on_each_nm2": {"O*": 14, "Si*": 6.7, "SiO*": 3.1, "H*": 0.053}, "most_limiting_step": "The face is still slowly filling with O, of which the doses remove less than they bring."}}, "r²SCAN+rVV10": {"outcomes": {"50 to 650 °C": "no growth of WSi2, with solid SiO2 favoured"}, "°C": [100, 150, 200, 250, 300, 350, 400], "W in a cycle": [0, 0, 0, 0, 0.017, 0, 0], "Si in a cycle": [0, -0.014, 0, 0.015, 0.034, 0, 0], "W from the precursor alone": [0, 0, 0, 0, 0, 0, -0.3], "still_changing_in_the_last_cycle": "150, 275 to 300 and 650 °C", "where_the_film_loses_almost_only_Si,_which_can't_last": "225 °C", "earlier_cycles_that_did_grow_where_the_last_doesn't,_if_ten_or_more": {"325 °C": 23, "350 °C": 10}, "at_400_°C_where_the_cycles_give_no_growth": {"left_on_each_nm2": {"O*": 16, "SiO*": 4.5, "Si*": 3.3, "H*": 0.066}, "most_limiting_step": "The face is still slowly filling with O, of which the doses remove less than they bring."}}, "optB88-vdW": {"outcomes": {"50 to 550 °C": "no growth of WSi2, with solid SiO2 favoured", "575 to 600 °C": "self-limited growth, with solid SiO2 favoured", "625 to 650 °C": "etching; a dose converts or removes nearly all of the main solid within reach, so the amounts may depend on that assumed depth"}, "°C": [100, 150, 200, 250, 300, 350, 400], "W in a cycle": [0, 0.046, 0, 0, 0, 0, 0], "Si in a cycle": [-0.005, -0.11, 0, 0, 0, 0, 0], "W from the precursor alone": [0, 0.013, 0, 0, 0, "etches all within reach", "etches all within reach"], "still_changing_in_the_last_cycle": "225 and 525 °C", "earlier_cycles_that_did_grow_where_the_last_doesn't,_if_ten_or_more": {"225 °C": 13, "250 °C": 10}, "where_the_layer_swings_from_cycle_to_cycle_so_that_the_last_ones'_mean_is_given": "550 to 575 °C", "at_400_°C_where_the_cycles_give_no_growth": {"left_on_each_nm2": {"O*": 14, "Si*": 10, "SiO*": 1.7, "H*": 0.1}, "most_limiting_step": "The face is still slowly filling with O, of which the doses remove less than they bring."}}, "RPBE": {"outcomes": {"50 to 350 °C": "no growth of WSi2, with solid SiO2 favoured", "375 to 575 °C": "no growth of WSi2", "600 to 650 °C": "self-limited growth, off the film's composition"}, "°C": [100, 150, 200, 250, 300, 350, 400], "W in a cycle": [0, 0, 0, 0, 0.023, 0, 0], "Si in a cycle": [0, 0, 0, -0.013, -0.063, 0, 0], "W from the precursor alone": [0, 0, 0, 0, 0.019, 0, -0.0064], "still_changing_in_the_last_cycle": "325 °C", "earlier_cycles_that_did_grow_where_the_last_doesn't,_if_ten_or_more": {"350 °C": 17, "375 °C": 22, "400 °C": 17}, "at_400_°C_where_the_cycles_give_no_growth": {"left_on_each_nm2": {"O*": 5.1, "Cl*": 2.7, "H*": 0.078}, "most_limiting_step": "The face is still slowly filling with Cl, of which the doses remove less than they bring."}}, "rev-vdW-DF2, if every adsorbate crowds every other": {"50 to 275 °C": "no growth of WSi2, with solid SiO2 favoured", "300 °C": "etching, with solid SiO2 favoured", "325 to 425 °C": "etching", "450 to 650 °C": "etching; a dose converts or removes nearly all of the main solid within reach, so the amounts may depend on that assumed depth"}, "rev-vdW-DF2, if a metal atom can join or leave the film with one halogen, as at a kink": {"50 to 550 °C": "no growth of WSi2, with solid SiO2 favoured", "575 °C": "self-limited growth, with solid SiO2 favoured", "600 to 650 °C": "etching; a dose converts or removes nearly all of the main solid within reach, so the amounts may depend on that assumed depth"}}, "one_simulated_cycle": {"about": "The mean of the last 48 of the 100 cycles, which swing, of rev-vdW-DF2's simulation at 575 °C, on each nm². Only the largest amounts are given.", "doses": [{"dose": "WOCl4", "gases_given_off_less_taken_up": {"SiCl2(g)": 1.1, "WOCl4(g)": -0.88, "WOCl3(g)": 0.4, "SiO(g)": 0.15}, "left_after_its_purge": {"O*": 13, "SiO*": 3.9, "Si*": 3.3}, "change_in_solids": {"WSi2(s)": 0.47}}, {"dose": "Si3H8", "gases_given_off_less_taken_up": {"H2(g)": 3.4, "Si3H8(g)": -0.86, "SiO(g)": 0.32}, "left_after_its_purge": {"O*": 13, "Si*": 6.1, "SiO*": 3.3}, "change_in_solids": {}}]}, "simulated_window_up_to_400_°C": {"rev-vdW-DF2": "none", "r²SCAN+rVV10": "none", "optB88-vdW": "none", "RPBE": "none", "agreement": "No functional has one.", "rev-vdW-DF2, if every adsorbate crowds every other": "none", "rev-vdW-DF2, if a metal atom can join or leave the film with one halogen, as at a kink": "none"}}